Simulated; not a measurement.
{"formula": "Sb2TeS2", "space_group": "R-3m", "property": "large polarons", "method": {"name": "r²SCAN+rVV10, by Fröhlich's model and Feynman's solution of it, from the band masses, the Born charges and the vibrations at Γ, with the response to a field in r²SCAN", "program": "dft", "known_error": "In our tests on six simple semiconductors and halides, the electrons' coupling lay within 20% of the value that follows from measurements in five (listed by Devreese, arXiv:cond-mat/0004497) and was half of it in CuCl (whose measured phonon we took from memory), and holes, edges of d or f bands and compounds of Pb, Bi or Po weren't tested."}, "notes": ["Spin–orbit coupling is left out. Where an edge is made of the levels of Sb or Te, other than s levels, it can change that carrier's mass severalfold, and the other values change with the mass.", "Masses are in electron masses, at the polar phonons' energy from each band edge, and α is the Fröhlich coupling. The model leaves out short-range forces, which can trap a carrier whatever its α.", "Here k is in the reciprocal vectors of the cell that is given.", "The remaining notes are on the crystal's structure and ground state.", "Without spin–orbit coupling, a narrow gap in r²SCAN+rVV10 of a compound of Sb, Te, Hg or Tl can be too wide as well as too narrow.", "With spin–orbit coupling a gap in r²SCAN+rVV10 is usually too narrow, so it needn't be nearer the real one than the gap without."], "caution": "Some of these results are doubtful; see the notes after them.", "values": {"electron_frohlich_coupling": null, "electron_polaron_binding_meV": null, "electron_polaron_mass_m_e": null, "hole_frohlich_coupling": null, "hole_polaron_binding_meV": null, "hole_polaron_mass_m_e": null, "mean_longitudinal_polar_phonon_meV": null}, "structure": {"cell": {"a": 4.026, "c": 28.829}, "sites": [["Sb", "6c", 0, 0, 0.4063], ["Te", "3a", 0, 0, 0], ["S", "6c", 0, 0, 0.2137]], "relaxed_in": "r²SCAN+rVV10", "starting_structure": "a calculated one from the Alexandria database"}, "ground_state": {"method": "r²SCAN+rVV10", "program": "dft", "energy_above_hull_meV_per_atom": 109, "magnetic_order": "none"}, "notes_on_the_results": {"notes": ["A vibration at Γ is too near zero to tell whether the crystal would distort. It lies at 16i cm⁻¹, and its kinetic energy is 43% Sb, 29% S and 28% Te.", "ε∞ is 20.63. What follows is for the undistorted crystal, and leaves out any vibration that stays imaginary with the long wave's own field. By the others, 1/ε∞ − 1/ε₀, as a mean over directions, is 0.0521. The longitudinal polar modes that screen most lie between 11 and 30 meV. Of all this, only ε∞ counts as a value.", "Electrons, at a point near k = (0, 0.13, 1.21): the conductivity mass is 0.15, and α uses ⟨√m⟩² = 0.17. Summed over the polar modes, α is 0.66, and with a mean phonon of 18 meV the length √(ħ/2mω) is 35.3 Å. The polaron is bound by 12.0 meV, and its mass is 0.17. By direction and band, the masses run from about 0.11 to 0.44 or more, so one mass stands for them only roughly. None of these numbers for the electrons counts as a value, since the crystal may distort.", "Holes, at a point near k = (0.25, 0, 1): the conductivity mass is 0.45, and α uses ⟨√m⟩² = 0.50. Summed over the polar modes, α is 0.97, and with a mean phonon of 20 meV the length √(ħ/2mω) is 19.4 Å. The polaron is bound by 20.1 meV, and its mass is 0.56. With the band's anisotropy, the coupling is taken to add to the polaron's mass as α = 1.17 would in a round band. By direction and band, the masses run from about 0.26 to 1.1 or more, so one mass stands for them only roughly. Another valley at Γ, 0.10 eV further from the gap, is left out. None of these numbers for the holes counts as a value, since the crystal may distort.", "With so narrow a calculated gap, ε∞ and a light band's mass can be far off, and the polarons' values with them.", "The remaining notes are on the crystal's structure and ground state.", "Another structure of this formula, one built by analogy with a form of Sb₂TeSe₂, in space group R3m, lies 65 meV per atom below the crystal."]}, "run_times": {"this_property": ["r²SCAN+rVV10 finite-difference Γ-point phonons with their ground state, 2 runs (5 atoms): 18 s (200 k-points) and 26 s (722 k-points) on 16 vCPUs (AMD EPYC).", "r²SCAN DFPT permittivity and Born charges with their ground state (5 atoms, 200 k-points, 675-point k-mesh for the density and further k-points of its own for the field's response): 45 s on 16 vCPUs (AMD EPYC).", "r²SCAN+rVV10 single point with band energies, 8 runs (5 atoms, 100 k-points): from 4 s (bands at 1 k-point) to 14 s (bands at 196 k-points) on 4 vCPUs (AMD EPYC), summing to 59 s.", "Together these used 28 vCPU-minutes."]}}